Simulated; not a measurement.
{"material": "amorphous SiO₂/largely crystalline HfO₂ with an oxide layer of Tb", "family": "dipole layers between amorphous silica and largely crystalline hafnia", "design": {"dopant": "Tb", "codopant": null, "share": 50}, "added_cations_1e14_per_cm2": {"Tb": 7.26}, "method": "Learned potentials made this structure. NEP89 quenched the two films, and PET-MAD relaxed them, and then, with every mass set to 25 u, melted the middle of the stack at 5000 K, held it at 3200 K for 4.5 ps, cooled it to 1400 K in 9 ps and then to 100 K, and relaxed it. r²SCAN in our DFT code at 500 eV (PAW, Γ point, dipole correction) then relaxed it for up to 12 steps, towards 0.12 eV/Å. Atoms tagged 0 stayed where the potentials put them, and those tagged 2 moved as one body. The undoped stacks' and crystalline oxides' values were calculated beforehand in our DFT code, with the same PAW files. A threshold shift is the vacuum step of a blank, which is the same stack with a layer of HfO₂, less this stack's. The learned potential is poor for open 4f shells, so it melted Y in place of Tb, and only the DFT relaxation tells the two apart. There Tb is trivalent, with its 4f electrons held in the core, so their levels are left out of the gap.", "check_against_measurements": "This method missed its check: for six elements, differences between mean shifts were 0.32 V off, where 0.25 was allowed and predicting no change gives 0.44. That supports a large change's direction, and not its size. The other quantities are unchecked. No measured shift was compared for Tb.", "limits": "There is no silicon channel, gate metal or fixed charge, and the layer was put at the interface by hand. The potentials have no explicit long-range electrostatics. PET-MAD's energies favour large dipoles more than r²SCAN's do, so it probably exaggerates differences between layers. The slab's free faces can set its gap. The melt's height is fixed by an assumed volume for each oxide, which the added thickness mostly repeats.", "note": "This is one small glass. Its step scatters from glass to glass by 0.6 to 1.2 V, depending on the layer, so only the mean of many is a prediction. A state's shares are as our DFT code divides it among the atoms, and another division would give other shares.", "caution": "Some of these results are doubtful; see the notes after them.", "zero_of_the_shifts": "The blank only adds HfO₂ to HfO₂, which should shift nothing, yet its vacuum step lies 0.26 ± 0.05 V from that of the stack with no layer, for an unknown cause. So the zero of these shifts is unsure by about that much, and those from the blank were mostly more negative than the measured ones.", "threshold_shift_of_all_cells_V": {"mean": -0.387, "standard_error": 0.08, "cells": 128, "mean_from_the_stack_with_no_layer": -0.123}, "r2SCAN": {"vacuum_step_hafnia_less_silica_eV": -0.379, "slab_gap_eV": 4.187, "highest_filled_state_shares": {"O": 0.91, "Si": 0.0, "Hf": 0.07, "Tb": 0.02}, "lowest_empty_state_shares": {"O": 0.58, "Si": 0.08, "Hf": 0.1, "Tb": 0.25}, "threshold_shift_V": -1.114, "largest_force_left_eV_per_angstrom": 0.57, "dopants": {"Tb": {"effective_coordination_number": 5.29, "oxygen_bond_angstrom": 2.266, "share_of_its_oxygens_on_Si": 0.33, "share_of_its_oxygens_on_Hf": 0.79}}, "Si_O_Si_bridges": 44, "oxygens_on_one_Si": 8, "O_O_bonds": 0}, "HSE06_on_that_structure": {"vacuum_step_hafnia_less_silica_eV": -0.445, "slab_gap_eV": 5.181}, "structure_from_the_learned_potentials": {"cell_angstrom": [10.5, 10.5, 29.0], "elements": "O Si Si O O Si Si O O Si O O Si O O O O O Si O O O O O O O O O Si O O Si O O O Si Si O O O Si O O O Si O O Si O O Si Si Si O Si O O O O Si O O Si Si Si O Si Si O O O O Hf Hf O Hf Hf O O O Hf Hf O O O O O O O O O O Hf O O O Hf Hf Hf O O O O O O Hf O Hf O O O O O O O O O Hf Hf Hf O O O Hf O O O Hf O O Hf Hf Hf O O Hf O O Hf O O Hf O Hf O Tb O Tb O O O O Tb O Tb Tb O O Tb O Tb O Tb O", "tags": "10001011111010010011000010101010111011110000100001011100011010100010011012111211221212221212222112122111222112121122222121111112121121222211112211111111111111111111", "positions_angstrom": [[10.397, 0.227, 9.873], [2.773, 7.508, 6.119], [5.548, 6.995, 6.923], [3.584, 1.217, 7.864], [2.354, 1.294, 10.21], [3.217, 6.475, 8.629], [0.133, 4.264, 10.215], [4.966, 3.813, 13.176], [4.354, 10.273, 10.122], [5.836, 7.736, 13.124], [8.24, 2.56, 9.167], [2.497, 7.604, 7.718], [4.704, 10.145, 11.706], [8.548, 8.969, 5.961], [0.393, 4.509, 6.697], [8.314, 10.468, 12.718], [6.854, 7.806, 7.435], [10.115, 5.268, 9.06], [3.757, 1.142, 9.461], [5.448, 8.719, 11.893], [9.142, 8.653, 8.531], [6.147, 5.694, 6.161], [2.276, 0.732, 5.731], [8.913, 0.657, 7.498], [1.465, 4.715, 10.955], [10.33, 0.14, 5.354], [1.268, 6.976, 12.201], [8.212, 4.478, 7.405], [0.78, 1.421, 10.568], [4.796, 1.503, 5.581], [0.363, 2.759, 9.714], [2.027, 4.667, 6.651], [2.951, 6.773, 10.177], [0.571, 1.58, 12.165], [4.852, 2.28, 9.866], [0.05, 9.358, 8.952], [5.404, 3.763, 9.606], [5.909, 0.732, 12.073], [5.822, 6.199, 12.525], [9.337, 7.867, 12.032], [6.69, 4.342, 6.862], [7.545, 0.778, 5.238], [4.416, 7.71, 5.967], [2.776, 3.269, 6.242], [7.47, 0.622, 11.554], [5.593, 3.934, 8.004], [2.401, 5.958, 5.683], [9.656, 5.201, 7.513], [9.346, 6.672, 6.902], [7.955, 2.193, 11.733], [8.824, 0.057, 5.966], [4.813, 4.988, 12.102], [0.34, 8.189, 11.644], [0.713, 8.365, 10.052], [1.202, 10.078, 6.059], [2.55, 5.073, 8.139], [4.798, 6.534, 8.283], [9.31, 4.209, 11.176], [4.461, 4.708, 10.53], [6.364, 1.635, 5.995], [6.762, 4.163, 10.416], [6.475, 1.238, 7.577], [8.105, 3.32, 10.589], [3.366, 1.736, 6.348], [7.773, 1.135, 8.56], [0.888, 9.844, 7.649], [2.254, 6.029, 11.427], [8.456, 7.984, 7.227], [6.737, 3.186, 5.75], [3.348, 5.631, 12.562], [7.474, 0.272, 9.944], [1.851, 8.677, 5.465], [4.336, 8.376, 19.612], [4.486, 2.128, 23.337], [9.057, 7.328, 15.826], [8.1, 8.6, 19.462], [0.963, 3.451, 19.538], [2.735, 0.979, 23.761], [7.633, 7.171, 18.127], [7.277, 1.95, 18.222], [2.733, 10.045, 22.233], [6.239, 10.044, 22.232], [9.836, 2.192, 19.413], [4.486, 3.38, 21.755], [2.515, 2.107, 19.851], [6.238, 8.671, 23.702], [9.736, 8.67, 23.713], [7.997, 8.632, 21.75], [5.279, 1.267, 16.217], [2.734, 6.232, 23.762], [4.718, 1.287, 18.969], [4.486, 0.656, 21.946], [9.734, 4.79, 22.238], [7.986, 5.908, 21.942], [6.237, 0.979, 23.76], [6.204, 9.465, 19.856], [8.116, 3.397, 19.535], [4.486, 7.378, 23.333], [4.444, 3.169, 19.668], [0.978, 8.632, 21.75], [7.988, 3.382, 21.753], [9.919, 7.436, 19.247], [9.688, 9.882, 20.068], [2.82, 4.586, 15.903], [0.985, 0.659, 21.944], [2.732, 4.791, 22.24], [4.484, 5.906, 21.947], [1.522, 3.142, 15.925], [8.183, 4.385, 17.792], [6.237, 3.42, 23.708], [2.819, 4.565, 20.054], [7.988, 0.659, 21.941], [1.381, 1.917, 17.537], [9.742, 4.631, 20.098], [0.985, 3.381, 21.757], [2.732, 8.671, 23.701], [6.236, 6.23, 23.76], [7.988, 2.126, 23.335], [6.236, 4.792, 22.237], [6.078, 0.278, 17.771], [4.487, 8.631, 21.75], [6.262, 4.081, 20.132], [0.985, 4.648, 17.892], [1.611, 0.38, 13.768], [4.603, 7.866, 14.19], [2.505, 9.896, 15.251], [8.035, 9.898, 17.92], [7.987, 7.378, 23.333], [2.548, 2.068, 14.561], [9.732, 3.418, 23.711], [0.956, 8.607, 19.669], [3.974, 8.864, 15.935], [0.982, 7.379, 23.334], [1.099, 9.877, 18.126], [9.733, 6.226, 23.762], [9.736, 10.04, 22.235], [9.736, 0.975, 23.762], [0.983, 5.907, 21.946], [7.098, 7.357, 16.199], [6.104, 5.656, 15.796], [4.956, 6.808, 18.827], [2.735, 0.638, 18.536], [2.736, 3.421, 23.713], [0.985, 2.125, 23.339], [10.285, 0.391, 14.747], [6.526, 3.49, 16.624], [6.021, 9.066, 16.364], [3.201, 5.679, 18.042], [0.787, 9.37, 12.676], [10.28, 3.376, 15.139], [2.713, 9.878, 20.162], [4.621, 3.923, 17.873], [9.229, 8.849, 13.93], [7.15, 7.999, 14.001], [9.116, 2.08, 13.853], [9.825, 0.638, 17.986], [3.631, 0.152, 12.79], [4.074, 9.597, 17.904], [4.129, 5.74, 14.799], [2.466, 7.403, 19.324], [4.98, 1.801, 14.086], [7.13, 2.479, 14.713], [9.63, 5.972, 17.687], [3.306, 7.124, 16.355]]}, "structure_after_r2SCAN": {"cell_angstrom": [10.5, 10.5, 29.0], "elements": "O Si Si O O Si Si O O Si O O Si O O O O O Si O O O O O O O O O Si O O Si O O O Si Si O O O Si O O O Si O O Si O O Si Si Si O Si O O O O Si O O Si Si Si O Si Si O O O O Hf Hf O Hf Hf O O O Hf Hf O O O O O O O O O O Hf O O O Hf Hf Hf O O O O O O Hf O Hf O O O O O O O O O Hf Hf Hf O O O Hf O O O Hf O O Hf Hf Hf O O Hf O O Hf O O Hf O Hf O Tb O Tb O O O O Tb O Tb Tb O O Tb O Tb O Tb O", "tags": "10001011111010010011000010101010111011110000100001011100011010100010011012111211221212221212222112122111222112121122222121111112121121222211112211111111111111111111", "positions_angstrom": [[10.394, 0.23, 9.856], [2.773, 7.508, 6.119], [5.548, 6.995, 6.923], [3.584, 1.217, 7.864], [2.339, 1.308, 10.24], [3.217, 6.475, 8.629], [0.03, 4.282, 10.262], [4.956, 3.571, 12.979], [4.23, 10.129, 9.994], [5.825, 7.517, 12.828], [8.215, 2.551, 9.18], [2.497, 7.604, 7.718], [4.635, 9.906, 11.552], [8.548, 8.969, 5.961], [0.393, 4.509, 6.697], [8.255, 10.273, 12.598], [6.854, 7.806, 7.435], [10.115, 5.268, 9.06], [3.712, 1.07, 9.452], [5.464, 8.515, 11.595], [9.142, 8.653, 8.531], [6.147, 5.694, 6.161], [2.276, 0.732, 5.731], [8.913, 0.657, 7.498], [1.258, 4.86, 11.075], [10.33, 0.14, 5.354], [1.564, 7.197, 12.254], [8.212, 4.478, 7.405], [0.747, 1.43, 10.585], [4.796, 1.503, 5.581], [0.359, 2.794, 9.76], [2.027, 4.667, 6.651], [2.979, 6.73, 10.178], [0.465, 1.564, 12.166], [4.899, 2.119, 9.837], [0.05, 9.358, 8.952], [5.349, 3.63, 9.558], [5.819, 0.511, 11.954], [5.781, 5.983, 12.26], [9.486, 7.541, 11.906], [6.69, 4.342, 6.862], [7.545, 0.778, 5.238], [4.416, 7.71, 5.967], [2.776, 3.269, 6.242], [7.393, 0.479, 11.484], [5.593, 3.934, 8.004], [2.401, 5.958, 5.683], [9.656, 5.201, 7.513], [9.346, 6.672, 6.902], [7.838, 2.064, 11.708], [8.824, 0.057, 5.966], [4.762, 4.755, 11.942], [0.415, 8.135, 11.571], [0.774, 8.348, 9.988], [1.202, 10.078, 6.059], [2.55, 5.073, 8.139], [4.798, 6.534, 8.283], [9.189, 4.161, 11.187], [4.305, 4.528, 10.384], [6.364, 1.635, 5.995], [6.645, 4.059, 10.451], [6.475, 1.238, 7.577], [8.007, 3.245, 10.624], [3.366, 1.736, 6.348], [7.773, 1.135, 8.56], [0.888, 9.844, 7.649], [2.266, 6.038, 11.445], [8.456, 7.984, 7.227], [6.737, 3.186, 5.75], [3.336, 5.42, 12.475], [7.459, 0.202, 9.872], [1.851, 8.677, 5.465], [4.342, 7.921, 19.258], [4.491, 1.664, 22.944], [9.108, 6.987, 15.519], [8.182, 8.197, 19.105], [0.975, 2.94, 19.174], [2.74, 0.516, 23.368], [7.669, 6.705, 17.83], [7.261, 1.514, 17.762], [2.738, 9.582, 21.841], [6.243, 9.58, 21.839], [9.854, 1.71, 18.901], [4.49, 2.917, 21.362], [2.549, 1.651, 19.522], [6.243, 8.208, 23.309], [9.741, 8.207, 23.32], [8.002, 8.169, 21.358], [4.942, 0.309, 15.774], [2.738, 5.769, 23.37], [4.75, 0.951, 18.53], [4.491, 0.193, 21.553], [9.738, 4.327, 21.845], [7.99, 5.445, 21.55], [6.242, 0.516, 23.367], [6.24, 9.092, 19.422], [8.161, 2.882, 19.162], [4.49, 6.915, 22.941], [4.415, 2.793, 19.266], [0.982, 8.169, 21.358], [7.993, 2.919, 21.36], [9.978, 7.039, 18.837], [9.72, 9.417, 19.754], [2.56, 4.618, 15.504], [0.99, 0.196, 21.552], [2.737, 4.328, 21.848], [4.489, 5.442, 21.554], [1.472, 3.032, 15.729], [8.213, 3.967, 17.485], [6.242, 2.957, 23.315], [2.804, 4.134, 19.668], [7.993, 0.196, 21.549], [1.471, 1.609, 17.193], [9.755, 4.137, 19.712], [0.989, 2.918, 21.365], [2.736, 8.208, 23.309], [6.24, 5.767, 23.368], [7.993, 1.663, 22.943], [6.24, 4.329, 21.844], [6.14, -0.206, 17.502], [4.492, 8.168, 21.358], [6.265, 3.584, 19.673], [1.013, 4.211, 17.562], [1.549, 0.215, 13.747], [4.583, 7.722, 13.855], [2.35, 9.596, 15.099], [8.146, 9.477, 17.562], [7.992, 6.915, 22.94], [2.532, 1.888, 14.383], [9.736, 2.955, 23.319], [0.959, 8.272, 19.285], [4.098, 8.803, 15.581], [0.987, 6.916, 22.942], [1.105, 9.533, 17.732], [9.737, 5.763, 23.37], [9.741, 9.577, 21.843], [9.74, 0.512, 23.37], [0.988, 5.444, 21.554], [7.16, 6.976, 15.941], [6.172, 5.314, 15.488], [4.977, 6.298, 18.61], [2.782, 0.244, 18.148], [2.74, 2.958, 23.32], [0.99, 1.662, 22.947], [10.188, 0.235, 14.811], [6.484, 3.277, 16.413], [6.142, 8.634, 16.143], [3.15, 5.371, 17.704], [0.576, 9.422, 12.53], [10.169, 3.194, 15.051], [2.72, 9.478, 19.776], [4.459, 3.508, 17.391], [9.174, 8.569, 13.771], [7.144, 7.716, 13.705], [9.01, 1.875, 13.782], [9.909, 0.286, 17.249], [3.546, -0.156, 12.658], [4.126, 9.181, 17.638], [4.166, 5.602, 14.609], [2.466, 7.024, 18.987], [4.832, 1.518, 13.901], [6.965, 2.098, 14.612], [9.665, 5.537, 17.33], [3.6, 6.996, 16.16]]}, "notes_on_the_results": {"known_limit": "Where our DFT code holds a lanthanide's 4f shell in the core, it uses pslibrary's PAW files with an added f projector. That projector was set by agreement with VASP, so a repeat in VASP isn't wholly independent. "}, "run_times": ["melt and quench of 2 cells with the learned potential PET-MAD, 64 runs (164 atoms): 2,140 to 5,360 s each on 4 vCPUs (AMD EPYC, Intel Xeon).", "r²SCAN relaxation in our DFT code, 128 runs (164 atoms): 125 to 1,209 s each on 16 vCPUs (AMD EPYC, Intel Xeon).", "HSE06 single point in our DFT code, 4 runs (164 atoms): 485 to 1,834 s each on 16 vCPUs (AMD EPYC, Intel Xeon)."]}